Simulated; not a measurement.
{"material": "A free film of cubic P-43m (the rhombohedral R3m phase before any strain) HfO2 with (111) faces, 5 layers of cations thick, at its crystal's own lattice, with 2 × (H2O taken up) on each face of the cell", "series": ["A free film of HfO2 with faces that come from the fluorite cube's {111}, 5 layers of cations thick, at its crystal's own lattice, with 2 × (H2O taken up) on each face of the cell. What changes is the phase and its face.", "A free film of cubic P-43m (the rhombohedral R3m phase before any strain) HfO2 with (111) faces, 5 layers of cations thick, at its crystal's own lattice, with both faces ended alike. What changes is the ending.", "A free film of a compound in the phase cubic P-43m (the rhombohedral R3m phase before any strain) with (111) faces, 5 layers of cations thick, at its crystal's own lattice, with 2 × (H2O taken up) on each face of the cell. What changes is the compound.", "A free film of cubic P-43m (the rhombohedral R3m phase before any strain) HfO2 with (111) faces, 5 layers of cations thick, at its crystal's own lattice, with n × (H2O taken up) on each face of the cell. What changes is the number n."], "method": "Plane-wave PAW DFT in VASP 6.6.1, with static nuclei and a 600 eV cutoff, on a neutral periodic film of Hf20O44H8 with 14 Å of vacuum and a dipole correction. It was cut from the crystal's r²SCAN+rVV10 structure (indexed on a cell of 5.063, 5.063 and 5.063 Å at 90.0°, 90.0° and 90.0°), with a face of 7.160 × 7.160 Å at 60.0°. Energies are on a 1×2 k-mesh that is shifted off Γ. Levels are on a 2×2 one with Γ, which can miss a band's edge, and so are HSE06's energies, as differences from r²SCAN+rVV10's. One-shot HSE06 is HSE06's energy and levels on r²SCAN+rVV10's orbitals, without self-consistency. There is no vibrational energy, substrate or electrode. The learned potential PET-MAD, with an electrostatic term of ours, relaxed 1149 arrangements of a face on 1 cut of the crystal, with the inside held, and then 96 whole films. It also relaxed 1 start made from the forms that like films take at another thickness or strain, in a smaller cell or in a like compound. With steps from PET-MAD, r²SCAN+rVV10 relaxed 7 structures, and this is the lowest. The others ended +0.03, +0.03, +0.21, +0.29, +0.44 and +0.44 eV from it. One that only DFT keeps may have little or no barrier against leaving its phase. No larger cell was searched, and no other phase unless this film or a like one fell into it. Every atom was free, with no symmetry. The other functionals' values are single points on that structure and on its crystal's. By our own marks, a film keeps its phase if at most a twentieth of its middle layers' bonds break, as few are new, and as vectors they lie within 0.11 Å of the crystal's on average. A bond that moves by over 1.2 Å counts as broken.", "known_errors": ["r²SCAN+rVV10's adsorption energies of water, with no vibrations, against 10 heats measured on oxides' powders: 39% off on average (our mark is 25%), and 10 are too large in size; the changes between them are 59% off (mark 50%), and 26 of 33 go the right way. This missed our marks.", "r²SCAN+rVV10's adsorption energies of water and ammonia, with no vibrations, against 6 from thermal desorption off single faces of TiO2 and MgO: 24% off on average (our mark is 25%), and 5 are too large in size; the changes between them are 40% off (mark 50%), and 6 of 6 go the right way. This met our marks.", "r²SCAN+rVV10's surface energies with water, against 7 measured on powders: 62% off on average (our mark is 25%), and 0 are too large in size; the changes between them are 92% off (mark 50%), and 13 of 17 go the right way. This missed our marks.", "The crystals' ionisation energies in HSE06, one-shot or self-consistent, against 9 from photoemission on oxides and GaN: 7% off on average (our mark is 10%), and 3 are too large in size; the changes between them are 71% off (mark 50%), and 24 of 27 go the right way. This missed our marks.", "A search with twice the effort, from another seed, found a lower form, by over 0.02 J/m², in 3 of 34 films with an ending or moved ions that keep their phase. The largest gain was 0.09 J/m², or 8% of their mean surface energy.", "The records give the forms so found, but a film with no such start may have missed as much.", "With hydrogen on the faces, the levels depend on which of several nearly tied arrangements is lowest. In 33 of our first 94 watered films with several forms, those within 0.1 eV of each other differed by over 0.5 eV in the vacuum's step, and by up to 1.9 eV, or 30% of an ionisation energy.", "In PBEsol, Quantum ESPRESSO's energies for each area differ from VASP's by 1.1% on average, in 82 of our bare films.", "On average over the 348 of our bare HfO2 films that had both, one-shot HSE06 differs from self-consistent HSE06 by 0.3% in the energy for each area, +0.05 eV (+0.6%) in the ionisation energy and +0.13 eV (+2.5%) in the gap.", "Another code, our DFT code, with its own PAW files, puts the polar, antipolar and tetragonal crystals' r²SCAN+rVV10 energies over the monoclinic's within 2.1 meV per cation of VASP's, and within 3.5%."], "doubts": ["Some of these results are doubtful; see the notes after them."], "thickness_at_the_crystal's_density_nm": 1.46, "r²SCAN+rVV10_phase": "Of the 64 bonds that its middle has as cut, it has broken 8, and it has made 0 new. As vectors they lie 0.50 Å from the crystal's. The coordination there is 6.5. So it has left its phase, as it was cut. Of the compound's crystals that we calculated, each turned and strained to fit, the nearest to its middle is polar orthorhombic (Pca2₁), with the atoms a root-mean-square 0.13 Å off, and the next is rhombohedral (R3), at 0.26 Å.", "energies": {"about": "The film's energy over that of its crystal and the gases, for the area of its two faces, so it's their mean. The cell takes up 4 H2O, as free molecules at 0 K.", "excess_energy_J_per_m2": {"r²SCAN+rVV10": 0.276, "r²SCAN": 0.089, "PBEsol": 0.102, "LDA": 0.109, "one-shot HSE06": 0.064, "spread_as_percent_of_the_main_value": 77}, "the_compound's_usual_phase": "monoclinic (P2₁/c)", "the_film's_energy_over_that_phase's_crystal_and_the_gases_meV_per_cation": {"r²SCAN+rVV10": 228.7, "r²SCAN": 201.0, "PBEsol": 184.1, "LDA": 157.9, "one-shot HSE06": 202.6}, "its_own_crystal's_part_of_that_meV_per_cation": {"r²SCAN+rVV10": 152.1, "r²SCAN": 176.4, "PBEsol": 155.8, "LDA": 127.7, "one-shot HSE06": 184.8}, "coverage": "4.50 × (H2O taken up) per nm²", "energy_of_the_change_from_the_bare_film_eV": {"for": "each (H2O taken up)", "r²SCAN+rVV10": -1.673, "r²SCAN": -1.59, "PBEsol": -1.489, "LDA": -1.82, "one-shot HSE06": -1.469, "methods_agree_on_the_sign": "yes"}}, "r²SCAN+rVV10_stress": {"about": "The film's stress beyond its crystal's, as the mean of its two faces. It's positive where a face would shrink, and x is along the cell's first axis.", "excess_stress_N_per_m": {"xx": -2.35, "yy": 0.65, "xy": -0.78}}, "levels_eV": {"the_top's_vacuum_over_the_bottom's": {"r²SCAN+rVV10": 1.16, "r²SCAN": 1.16, "PBEsol": 1.02, "LDA": 1.02}, "about_the_edges": "Against the vacuum beside each face. The film's own edges are its last filled and first empty levels, wherever in the film they lie.", "the_film's_own_edges": {"r²SCAN+rVV10": {"top": {"ionisation_energy": 6.92, "electron_affinity": 3.1}, "bottom": {"ionisation_energy": 5.76, "electron_affinity": 1.93}, "gap": 3.83}, "one-shot HSE06": {"top": {"ionisation_energy": 7.72, "electron_affinity": 2.6}, "bottom": {"ionisation_energy": 6.56, "electron_affinity": 1.44}, "gap": 5.12}}}, "r²SCAN+rVV10_structure": {"about": "Coordinations are Hoppe's effective ones, with their weighted bond lengths. An anion's charge is Bader's, with its hydrogens'. A face's anions are those down to 1.2 Å under its outer layer of cations.", "space_group_within_0.05_A": "P1", "its_cut_leaves_two_like_faces": false, "the_crystal": {"coordination": 7.3, "bond_A": 2.161, "bader_charge_e": 2.68, "anions": ["8 O on 4 cations at 2.20 Å, -1.34 e"]}, "layers_of_cations_from_the_top": {"coordination": [6.3, 6.5, 6.5, 6.3, 6.0], "bond_A": [2.113, 2.115, 2.113, 2.108, 2.105], "bader_charge_e": [2.66, 2.66, 2.66, 2.66, 2.65]}, "spacings_between_them_A": [2.99, 2.989, 2.996, 3.037], "their_changes_from_the_crystal's_percent": [2.3, 2.2, 2.5, 3.9], "each_face's_anions_and_any_foreign_ones_inside": {"top": ["4 O on 3 cations at 2.10 Å, -1.31 e", "2 O on 4 cations at 2.18 Å, -1.35 e", "2 OH on 1 cation at 2.04 Å, -0.65 e", "2 OH on 2 cations at 2.12 Å, -0.68 e"], "bottom": ["4 O on 3 cations at 2.12 Å, -1.33 e", "2 O on 4 cations at 2.24 Å, -1.35 e", "2 OH on 1 cation at 2.01 Å, -0.66 e", "1 OH on 2 cations at 2.12 Å, -0.68 e", "1 OH on 3 cations at 2.31 Å, -0.68 e"]}, "cell_A": [[7.16, 0.0, 0.0], [3.58, 6.201, 0.0], [0.0, 0.0, 31.4]], "fractional_positions": {"H": "0.4857 0.0064 0.7770; 0.9524 0.3688 0.7652; 0.6543 0.6136 0.7425; 0.6227 0.1577 0.7371; 0.2466 0.6674 0.2529; 0.6990 0.2108 0.2444; 0.2164 0.4144 0.2280; 0.7790 0.7524 0.2230", "O": "0.9013 0.5048 0.7510; 0.4704 0.0811 0.7507; 0.5118 0.6813 0.7269; 0.7035 0.2065 0.7174; 0.1696 0.6379 0.7073; 0.1129 0.1376 0.7043; 0.7804 0.8051 0.6858; 0.3484 0.2758 0.6683; 0.7762 0.4274 0.6566; 0.3154 0.8119 0.6564; 0.8865 0.0140 0.6286; 0.0377 0.5369 0.6185; 0.5260 0.9646 0.6132; 0.4625 0.4756 0.6130; 0.1388 0.1365 0.5907; 0.6848 0.6157 0.5710; 0.6621 0.1615 0.5622; 0.1315 0.7619 0.5606; 0.2339 0.3554 0.5339; 0.3863 0.8788 0.5229; 0.8123 0.8149 0.5192; 0.8769 0.3054 0.5184; 0.4895 0.4768 0.4944; 0.0317 0.9561 0.4759; 0.0098 0.5040 0.4666; 0.4828 0.1012 0.4665; 0.5855 0.6964 0.4385; 0.7304 0.2137 0.4266; 0.1615 0.1558 0.4246; 0.2249 0.6495 0.4220; 0.8405 0.8166 0.3985; 0.3759 0.2967 0.3798; 0.8359 0.4352 0.3727; 0.3657 0.8485 0.3721; 0.9483 0.0321 0.3406; 0.5088 0.4962 0.3306; 0.0722 0.5475 0.3270; 0.5820 0.9904 0.3239; 0.1958 0.1576 0.2969; 0.7129 0.6368 0.2842; 0.7333 0.1911 0.2744; 0.1934 0.7933 0.2721; 0.3339 0.3962 0.2457; 0.8631 0.8164 0.2317", "Hf": "0.4536 0.9614 0.6927; 0.0110 0.4664 0.6902; 0.9829 0.9495 0.6889; 0.4778 0.4827 0.6823; 0.3311 0.2856 0.5969; 0.8159 0.3042 0.5966; 0.3609 0.8033 0.5915; 0.8352 0.8131 0.5883; 0.6814 0.6265 0.5011; 0.1662 0.6410 0.5008; 0.7117 0.1424 0.4978; 0.1843 0.1556 0.4929; 0.5200 0.9861 0.4066; 0.0271 0.9716 0.4040; 0.0604 0.4853 0.4022; 0.5333 0.4966 0.3981; 0.8785 0.3360 0.3121; 0.4119 0.8242 0.3091; 0.3813 0.3103 0.3079; 0.8840 0.8346 0.2949"}}, "notes_on_the_results": {"doubts": ["This film has left the phase that it was cut from, so its values are those of what it became, and its energy for each area isn't that phase's surface energy. ", "The bare film keeps this phase only while its symmetry is held, and the ending's energy counts from that held film."]}, "run_times": ["a crystal's r²SCAN+rVV10 relaxation in VASP, with steps from PET-MAD, 6 runs (12 atoms): 264 to 519 s each on 8 vCPUs (AMD EPYC).", "a search of the faces with the learned potential PET-MAD, 5 runs (60 to 72 atoms): 529 to 1,440 s each on 16 vCPUs (AMD EPYC, Intel Xeon).", "a film's r²SCAN+rVV10 relaxation in VASP, with steps from PET-MAD, 16 runs (60 to 72 atoms): 818 to 2,257 s each on 16 vCPUs (AMD EPYC, Intel Xeon).", "relaxations with the learned potential PET-MAD, 3 runs (60 to 72 atoms): 122 to 154 s each on 8 vCPUs (AMD EPYC, Intel Xeon).", "a film's single points in VASP, in r²SCAN+rVV10, r²SCAN, PBEsol and the LDA, with Bader's charges by critic2, 2 runs (60 to 72 atoms): 945 to 1,291 s each on 16 vCPUs (AMD EPYC).", "a film's one-shot HSE06 single point in VASP, after one in r²SCAN+rVV10, 2 runs (60 to 72 atoms): 1,442 to 1,663 s each on 16 vCPUs (AMD EPYC, Intel Xeon).", "a crystal's single points in VASP, in r²SCAN+rVV10, r²SCAN, PBEsol and the LDA, with Bader's charges by critic2, 2 runs (12 atoms): 249 to 277 s each on 8 vCPUs (AMD EPYC).", "a crystal's one-shot HSE06 single point in VASP, after one in r²SCAN+rVV10, 3 runs (12 atoms): 135 to 213 s each on 8 vCPUs (AMD EPYC).", "a crystal's r²SCAN+rVV10 relaxation in VASP, with steps from PET-MAD, 3 runs (12 to 24 atoms): 415 to 482 s each on 16 vCPUs (AMD EPYC).", "a crystal's single points in VASP, in r²SCAN+rVV10, r²SCAN, PBEsol and the LDA, with Bader's charges by critic2 (12 atoms): 176 s on 16 vCPUs (AMD EPYC).", "a molecule's r²SCAN+rVV10 relaxation in VASP, and its single points in the other functionals (3 atoms): 457 s on 16 vCPUs (AMD EPYC)."]}